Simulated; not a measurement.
{"formula": "Rb3Li2GaF9", "space_group": "P-3m1", "property": "plasma frequency and Fermi velocity", "method": {"name": "r²SCAN", "program": "The DFT code and BoltzTraP2 26.3.1", "known_error": "In our tests on 28 metals, its plasma frequencies missed the measured ones by 13% in the median and were mostly too high, most of all in the magnets Fe and FeSn, at 1.7 and 2.6 times the measured."}, "notes": ["BoltzTraP2 interpolated the bands from 336 irreducible k-points. The sums over the Fermi surface are at 300 K, without spin–orbit coupling. The plasma frequency is Drude's, unscreened. All electrons are taken to have one mean free path λ, which isn't calculated. Correlations that make electrons heavier are left out.", "These are the figures of the magnetic order that is given, and can change much with that order.", "The remaining notes are on the crystal's structure and ground state.", "r²SCAN can give a metal moments that are too large, or that the real one lacks, and can choose the wrong order."], "caution": "Some of these results are doubtful; see the notes after them.", "structure": {"cell": {"a": 5.705, "c": 7.209}, "sites": [["Rb", "1a", 0, 0, 0], ["Rb", "2d", "1/3", "2/3", 0.3263], ["Li", "2d", "1/3", "2/3", 0.812], ["Ga", "1b", 0, 0, 0.5], ["F", "3e", 0.5, 0, 0], ["F", "6i", 0.1577, 0.8423, 0.6528]], "relaxed_in": "r²SCAN", "starting_structure": "a calculated one from the Alexandria database"}, "values": {"plasma_frequency_eV": 0.76, "rms_fermi_velocity_1e5_m_per_s": 1.09, "resistivity_times_mean_free_path_1e-16_ohm_m2": 108, "lowest_plasma_frequency_eV": 0.03, "highest_plasma_frequency_eV": 0.93, "resistivity_times_mean_free_path_along_best_axis_1e-16_ohm_m2": 72.4, "resistivity_times_mean_free_path_along_worst_axis_1e-16_ohm_m2": null, "spin_polarisation_of_current_percent": -100}, "ground_state": {"method": "r²SCAN", "program": "dft", "energy_above_hull_meV_per_atom": 44, "magnetic_order": "ferromagnetic", "kind_of_order_is_decided_in_this_method": false}, "notes_on_the_results": {"notes": ["The plasma frequency is 0.93 eV in the ab plane and 0.03 along c, with a root mean square of 0.76.", "The resistivity times λ is 72.4 × 10⁻¹⁶ Ω m² in the ab plane and 52000 along c, with a harmonic mean of 108. A product of over 999 isn't given as a value, since it is only rough, and the k-mesh's noise can make it far too low.", "The mean plasma frequency is 0.00 eV for the majority spin and 0.76 eV for the minority spin, which add in squares. In these sums the two spins have 0.00 and 0.25 states per eV and atom. With one relaxation time, the current's spin polarisation is 100%, in favour of the minority spin.", "A plasma frequency under 0.2 eV may be mostly the k-mesh's noise.", "The remaining notes are on the crystal's structure and ground state.", "The magnetic order is undecided, since the lowest states are too close to rank with confidence.", "The ground state's Fermi level lies about 0.2 eV below a gap of about 7.4 eV, with 1 hole between them for every 15 atoms. The crystal's carriers and moments are those of holes in its anions' p bands. A functional without exact exchange spreads such holes too far, and so can a hybrid on the same symmetric structure. A real crystal would probably trap them, on single anions or in bonds between two, and not be a magnetic metal."]}, "run_times": {"this_property": ["r²SCAN single point with band energies, 5 runs (15 atoms, 486 k-points, spin-polarised): from 20 s (bands at 55 k-points) to 34 s (bands at 320 k-points) on 16 vCPUs (Intel Xeon), summing to 2.3 min.", "BoltzTraP2, band interpolation and Boltzmann transport, 3 runs (15 atoms, 10 bands): from 3 s (55 irreducible k-points) to 4 s (336 irreducible k-points) on 4 vCPUs (Intel Xeon), summing to 10 s.", "Together these used 37 vCPU-minutes."]}}